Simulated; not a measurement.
{"material": "amorphous SiO₂/largely crystalline HfO₂ with an oxide layer of 50% Be and 50% Y", "family": "dipole layers between amorphous silica and largely crystalline hafnia", "design": {"dopant": "Be", "codopant": "Y", "share": 50}, "added_cations_1e14_per_cm2": {"Be": 3.63, "Y": 3.63}, "method": "Learned potentials made this structure. NEP89 quenched the two films, and PET-MAD relaxed them, and then, with every mass set to 25 u, melted the middle of the stack at 5000 K, held it at 3200 K for 4.5 ps, cooled it to 1400 K in 9 ps and then to 100 K, and relaxed it. r²SCAN at 500 eV (PAW, Γ point, dipole correction) then relaxed it for up to 12 steps, towards 0.12 eV/Å. Atoms tagged 0 stayed where the potentials put them, and those tagged 2 moved as one body. The undoped stacks' and crystalline oxides' values were calculated beforehand in the DFT code, with the same PAW files. A threshold shift is the vacuum step of a blank, which is the same stack with a layer of HfO₂, less this stack's.", "check_against_measurements": "This method missed its check: for six elements, differences between mean shifts were 0.32 V off, where 0.25 was allowed and predicting no change gives 0.44. That supports a large change's direction, and not its size. The other quantities are unchecked. No measured shift was compared for Be. Measured with Y alone, in other stacks: −0.14 V for 0.1 nm of its oxide, and −0.22 V for 0.7 nm (Zheng et al., IEEE Transactions on Electron Devices, 2022).", "limits": "There is no silicon channel, gate metal or fixed charge, and the layer was put at the interface by hand. The potentials have no explicit long-range electrostatics. PET-MAD's energies favour large dipoles more than r²SCAN's do, so it probably exaggerates differences between layers. The slab's free faces can set its gap. The melt's height is fixed by an assumed volume for each oxide, which the added thickness mostly repeats.", "note": "This is one small glass. Its step scatters from glass to glass by 0.6 to 1.2 V, depending on the layer, so only the mean of many is a prediction. A state's shares are as the DFT code divides it among the atoms, and another division would give other shares.", "zero_of_the_shifts": "The blank only adds HfO₂ to HfO₂, which should shift nothing, yet its vacuum step lies 0.26 ± 0.05 V from that of the stack with no layer, for an unknown cause. So the zero of these shifts is unsure by about that much, and those from the blank were mostly more negative than the measured ones. This layer's mean shift is negative from the blank and positive from the stack with no layer, so the calculation doesn't show which way it moves a threshold.", "threshold_shift_of_all_cells_V": {"mean": -0.148, "standard_error": 0.07, "cells": 128, "mean_from_the_stack_with_no_layer": 0.117}, "r2SCAN": {"vacuum_step_hafnia_less_silica_eV": -1.291, "slab_gap_eV": 4.059, "highest_filled_state_shares": {"Si": 0.0, "O": 0.95, "Hf": 0.03, "Be": 0.01, "Y": 0.02}, "lowest_empty_state_shares": {"Si": 0.0, "O": 0.4, "Hf": 0.6, "Be": 0.0, "Y": 0.0}, "threshold_shift_V": -1.111, "largest_force_left_eV_per_angstrom": 0.07, "dopants": {"Be": {"effective_coordination_number": 2.96, "oxygen_bond_angstrom": 1.551, "share_of_its_oxygens_on_Si": 0.5, "share_of_its_oxygens_on_Hf": 0.42}, "Y": {"effective_coordination_number": 5.26, "oxygen_bond_angstrom": 2.259, "share_of_its_oxygens_on_Si": 0.28, "share_of_its_oxygens_on_Hf": 0.72}}, "Si_O_Si_bridges": 44, "oxygens_on_one_Si": 8, "O_O_bonds": 0}, "structure_from_the_learned_potentials": {"cell_angstrom": [10.5, 10.5, 28.0], "elements": "Si O O O O O Si Si Si O O Si O O O O Si O Si O O Si Si O O O Si O O Si O O Si Si O Si O Si O O Si Si Si O O O O O Si O O O O O O O O O Si O O O Si O Si O Si O O O Si O Hf Hf Hf O O O O O O O O O O O O Hf Hf Hf O O Hf Hf Hf O Hf Hf O Hf Hf O O O O O Hf O O O Hf Hf O Hf O O O Hf O Hf O O O O O O O O Hf O O O O O O Hf Hf Hf O Hf O O O O Be O O O Y Y O O Y Be O Be Be O Y O O O", "tags": "111000101110100101011000000101000111100011001001010100101011011010010101222211222112211111121122212121211122111121112212211112222212212122211122111111111111111111", "positions_angstrom": [[9.418, 5.692, 11.149], [8.854, 5.311, 9.708], [5.427, 9.719, 10.038], [1.648, 9.165, 5.444], [3.771, 7.743, 5.066], [7.476, 1.032, 5.707], [3.549, 1.536, 12.503], [8.667, 5.42, 8.12], [9.764, 8.47, 12.562], [6.746, 7.486, 13.338], [5.323, 3.925, 10.896], [5.131, 8.196, 5.853], [6.757, 9.978, 15.681], [7.151, 5.95, 8.0], [3.136, 3.356, 7.009], [0.73, 8.705, 12.034], [9.757, 3.975, 6.098], [8.991, 4.487, 12.147], [4.71, 3.02, 6.981], [4.076, 1.667, 10.941], [1.707, 4.295, 9.189], [0.182, 9.459, 6.06], [2.316, 7.725, 5.762], [6.136, 0.165, 7.729], [9.752, 8.157, 5.723], [8.655, 4.036, 7.286], [6.038, 0.501, 6.17], [1.393, 9.474, 14.37], [9.465, 2.635, 5.293], [1.457, 4.576, 10.755], [4.958, 1.707, 6.043], [1.26, 6.576, 5.343], [10.224, 6.617, 5.908], [5.033, 8.276, 10.628], [4.358, 1.161, 13.87], [5.21, 2.506, 10.113], [3.052, 5.295, 15.559], [5.891, 5.716, 7.011], [1.317, 1.88, 8.311], [0.708, 3.971, 6.815], [6.532, 0.151, 9.315], [4.198, 4.495, 11.913], [0.189, 0.71, 8.47], [9.818, 6.382, 7.479], [8.875, 9.754, 12.065], [0.458, 9.828, 7.636], [9.933, 0.17, 5.344], [6.511, 1.577, 10.11], [9.016, 1.282, 6.06], [0.757, 3.326, 11.542], [6.062, 6.858, 5.837], [10.472, 0.392, 10.028], [9.345, 1.273, 7.681], [4.539, 5.926, 7.903], [3.809, 7.655, 9.748], [2.402, 7.455, 7.373], [8.908, 7.161, 11.751], [9.585, 5.311, 5.17], [5.132, 7.255, 13.163], [2.897, 5.078, 11.216], [4.741, 8.423, 7.424], [9.497, 8.183, 14.128], [9.823, 3.052, 12.339], [5.104, 2.772, 8.526], [9.08, 0.347, 10.871], [5.697, 9.625, 5.347], [1.774, 3.389, 7.88], [0.505, 5.854, 11.014], [5.662, 4.224, 6.412], [4.82, 5.708, 12.748], [3.788, 7.325, 8.179], [8.049, 10.267, 9.724], [4.549, 4.453, 22.494], [8.049, 9.706, 22.512], [6.299, 1.789, 21.397], [8.049, 0.674, 21.12], [2.006, 2.084, 15.051], [9.526, 7.284, 19.28], [6.301, 8.411, 22.881], [4.55, 3.2, 20.909], [8.053, 8.455, 20.927], [5.497, 4.746, 15.178], [4.485, 7.306, 17.292], [6.297, 5.6, 22.927], [6.296, 0.355, 22.933], [1.103, 2.705, 17.492], [10.258, 9.792, 18.932], [0.826, 4.027, 18.905], [4.273, 8.763, 18.643], [8.218, 2.636, 18.622], [6.594, 7.026, 19.276], [4.549, 0.673, 21.112], [2.767, 6.211, 17.293], [1.162, 0.787, 18.584], [4.548, 9.707, 22.509], [1.049, 0.674, 21.113], [1.049, 4.455, 22.499], [0.084, 2.036, 15.699], [4.551, 8.453, 20.926], [10.357, 9.135, 15.701], [8.047, 4.453, 22.498], [9.122, 3.01, 16.783], [2.799, 0.357, 22.93], [3.193, 4.569, 18.408], [8.036, 0.665, 18.019], [6.905, 4.158, 18.059], [2.801, 7.043, 21.406], [9.796, 3.161, 22.873], [8.707, 8.586, 16.986], [0.946, 0.277, 16.648], [4.417, 3.058, 18.784], [8.0, 5.901, 18.508], [9.802, 8.414, 22.883], [8.259, 9.272, 18.796], [10.043, 1.937, 19.358], [3.609, 3.26, 12.836], [8.05, 5.929, 21.114], [9.798, 1.792, 21.401], [7.84, 6.117, 16.542], [9.8, 7.044, 21.407], [2.801, 5.602, 22.927], [6.187, 9.548, 18.611], [4.268, 10.056, 17.015], [9.39, 4.446, 19.045], [2.83, 1.928, 19.319], [2.8, 3.162, 22.865], [1.044, 3.201, 20.915], [9.8, 0.356, 22.934], [2.799, 1.79, 21.396], [8.049, 3.201, 20.912], [6.924, 1.901, 15.769], [9.799, 5.602, 22.927], [1.051, 5.926, 21.113], [2.796, 7.256, 19.268], [1.049, 8.452, 20.925], [0.908, 8.059, 18.788], [1.049, 9.708, 22.508], [6.3, 7.044, 21.406], [6.298, 3.159, 22.866], [6.005, 0.651, 17.208], [6.173, 1.938, 19.193], [9.924, 2.876, 13.932], [4.55, 5.926, 21.109], [2.799, 8.414, 22.879], [1.547, 9.738, 12.827], [4.532, 2.2, 17.005], [9.031, 1.82, 11.597], [1.292, 8.007, 16.808], [3.872, 3.194, 15.135], [7.433, 4.047, 15.772], [9.324, 0.43, 15.252], [6.368, 7.386, 10.756], [6.729, 7.854, 15.753], [4.437, 5.843, 15.127], [2.292, 0.553, 12.471], [7.324, 7.432, 11.903], [7.78, 0.63, 15.368], [4.647, 7.348, 14.696], [2.932, 0.088, 15.306], [0.945, 5.847, 18.121], [2.399, 9.698, 18.87], [4.443, 8.337, 12.17]]}, "structure_after_r2SCAN": {"cell_angstrom": [10.5, 10.5, 28.0], "elements": "Si O O O O O Si Si Si O O Si O O O O Si O Si O O Si Si O O O Si O O Si O O Si Si O Si O Si O O Si Si Si O O O O O Si O O O O O O O O O Si O O O Si O Si O Si O O O Si O Hf Hf Hf O O O O O O O O O O O O Hf Hf Hf O O Hf Hf Hf O Hf Hf O Hf Hf O O O O O Hf O O O Hf Hf O Hf O O O Hf O Hf O O O O O O O O Hf O O O O O O Hf Hf Hf O Hf O O O O Be O O O Y Y O O Y Be O Be Be O Y O O O", "tags": "111000101110100101011000000101000111100011001001010100101011011010010101222211222112211111121122212121211122111121112212211112222212212122211122111111111111111111", "positions_angstrom": [[9.56, 5.652, 11.103], [8.923, 5.253, 9.697], [5.428, 9.763, 10.06], [1.648, 9.165, 5.444], [3.771, 7.743, 5.066], [7.476, 1.032, 5.707], [3.744, 1.47, 12.458], [8.667, 5.42, 8.12], [9.912, 8.441, 12.476], [7.063, 7.394, 12.994], [5.476, 3.91, 10.874], [5.131, 8.196, 5.853], [7.288, 9.745, 15.56], [7.151, 5.95, 8.0], [3.136, 3.356, 7.009], [0.871, 8.71, 11.964], [9.757, 3.975, 6.098], [9.141, 4.482, 12.154], [4.71, 3.02, 6.981], [4.156, 1.674, 10.873], [1.779, 4.282, 9.191], [0.182, 9.459, 6.06], [2.316, 7.725, 5.762], [6.136, 0.165, 7.729], [9.752, 8.157, 5.723], [8.655, 4.036, 7.286], [6.038, 0.501, 6.17], [1.841, 9.213, 14.266], [9.465, 2.635, 5.293], [1.586, 4.512, 10.767], [4.958, 1.707, 6.043], [1.26, 6.576, 5.343], [10.224, 6.617, 5.908], [5.109, 8.269, 10.58], [4.703, 1.024, 13.698], [5.302, 2.509, 10.085], [3.666, 5.112, 15.485], [5.891, 5.716, 7.011], [1.317, 1.88, 8.311], [0.708, 3.971, 6.815], [6.562, 0.141, 9.312], [4.359, 4.437, 11.919], [0.189, 0.71, 8.47], [9.818, 6.382, 7.479], [8.981, 9.723, 12.072], [0.458, 9.828, 7.636], [9.933, 0.17, 5.344], [6.611, 1.594, 10.054], [9.016, 1.282, 6.06], [0.869, 3.263, 11.542], [6.062, 6.858, 5.837], [10.486, 0.394, 10.025], [9.345, 1.273, 7.681], [4.539, 5.926, 7.903], [3.831, 7.672, 9.751], [2.402, 7.455, 7.373], [9.098, 7.182, 11.557], [9.585, 5.311, 5.17], [5.452, 7.16, 13.118], [3.027, 4.98, 11.244], [4.741, 8.423, 7.424], [9.696, 8.07, 14.052], [9.941, 3.026, 12.349], [5.104, 2.772, 8.526], [9.113, 0.337, 10.888], [5.697, 9.625, 5.347], [1.774, 3.389, 7.88], [0.644, 5.797, 11.002], [5.662, 4.224, 6.412], [5.006, 5.652, 12.714], [3.788, 7.325, 8.179], [8.068, 10.223, 9.764], [5.035, 4.228, 22.377], [8.535, 9.481, 22.395], [6.784, 1.564, 21.28], [8.535, 0.449, 21.003], [2.446, 1.936, 14.938], [10.01, 7.054, 19.163], [6.786, 8.187, 22.764], [5.036, 2.975, 20.792], [8.538, 8.23, 20.81], [6.081, 4.506, 14.993], [4.905, 7.045, 17.267], [6.782, 5.376, 22.81], [6.781, 0.13, 22.816], [1.579, 2.472, 17.39], [10.706, 9.557, 18.797], [1.286, 3.802, 18.803], [4.742, 8.544, 18.511], [8.673, 2.42, 18.509], [7.192, 6.869, 19.095], [5.035, 0.448, 20.995], [3.249, 5.955, 17.227], [1.617, 0.55, 18.497], [5.034, 9.483, 22.392], [1.534, 0.449, 20.996], [1.534, 4.23, 22.382], [0.557, 1.862, 15.608], [5.037, 8.228, 20.808], [10.867, 8.961, 15.647], [8.533, 4.228, 22.38], [9.613, 2.787, 16.704], [3.284, 0.132, 22.813], [3.658, 4.314, 18.328], [8.501, 0.417, 17.909], [7.411, 3.965, 17.917], [3.286, 6.818, 21.289], [10.281, 2.936, 22.755], [9.22, 8.336, 16.854], [1.419, 0.075, 16.528], [4.891, 2.806, 18.673], [8.516, 5.675, 18.269], [10.288, 8.189, 22.766], [8.68, 8.99, 18.69], [10.512, 1.724, 19.245], [3.832, 3.179, 12.837], [8.535, 5.704, 20.997], [10.284, 1.567, 21.284], [8.448, 5.839, 16.279], [10.286, 6.82, 21.29], [3.286, 5.377, 22.81], [6.621, 9.382, 18.562], [4.731, 9.824, 16.866], [9.862, 4.231, 18.927], [3.308, 1.681, 19.206], [3.286, 2.937, 22.748], [1.53, 2.976, 20.798], [10.286, 0.132, 22.817], [3.285, 1.566, 21.278], [8.534, 2.977, 20.795], [7.409, 1.678, 15.652], [10.284, 5.377, 22.81], [1.536, 5.701, 20.996], [3.239, 7.023, 19.18], [1.535, 8.227, 20.808], [1.371, 7.825, 18.682], [1.535, 9.483, 22.391], [6.785, 6.819, 21.288], [6.783, 2.934, 22.749], [6.484, 0.395, 17.077], [6.65, 1.737, 19.08], [10.07, 2.86, 13.95], [5.036, 5.702, 20.991], [3.285, 8.189, 22.762], [1.807, 9.63, 12.763], [5.006, 1.959, 16.89], [9.094, 1.807, 11.639], [1.741, 7.809, 16.695], [4.404, 3.029, 15.065], [8.053, 3.772, 15.496], [9.828, 0.253, 15.122], [6.478, 7.432, 10.472], [7.68, 7.662, 15.256], [5.086, 5.669, 15.136], [2.494, 0.477, 12.441], [7.507, 7.448, 11.544], [8.282, 0.424, 15.273], [5.31, 7.184, 14.714], [3.388, -0.104, 15.193], [1.398, 5.609, 17.988], [2.856, 9.47, 18.739], [4.668, 8.239, 12.18]]}, "run_times": ["melt and quench of 2 cells with the learned potential PET-MAD, 64 runs (162 atoms): 2,547 to 5,842 s each on 4 vCPUs (AMD EPYC, Intel Xeon).", "r²SCAN relaxation, 128 runs (162 atoms): 96 to 943 s each on 16 vCPUs (AMD EPYC, Intel Xeon).", "HSE06 single point, 4 runs (162 atoms): 410 to 901 s each on 16 vCPUs (AMD EPYC, Intel Xeon)."]}